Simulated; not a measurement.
{"formula": "TiSi2", "space_group": "Fddd", "property": "optical response and colour of a metal", "method": {"name": "r²SCAN", "program": "dft", "known_error": "In our tests on 21 metals, its reflectance near 633 nm missed the measured one by 4 percentage points in the median, but by 19 to 28 in copper, TiN and AuAl₂, and in an earlier test by 38 in VN."}, "notes": ["The spectrum is that of independent particles, without local fields or spin–orbit coupling. The free electrons' damping isn't calculated, but taken as 0.1 eV. The transitions between bands are smeared by 0.1 eV, and their lifetimes, which would smooth peaks and dips, are left out.", "A reflectance is a flat surface's at normal incidence, and the colour is that of its mirror reflection in daylight. They and ε are means over polarisations. The film is free-standing and has that mean ε, and the sunlight is AM1.5G. The sphere is far smaller than the wavelength, and a value for a range is a mean over photon energy. The dip is the lowest clear local minimum from 390 to 750 nm, and its place is only rough.", "The lowest plasmon is taken as the first energy at which ε₁ rises through zero with an ε₂ under 2, or under 5 if that zero is sharp. The strongest peak of energy loss can lie far higher. Over 8 eV ε₁ often grazes zero, so the plasmon can be many eV wide, and another zero could have counted. Its energy hasn't been tested against measurement.", "The remaining notes are on the crystal's structure and ground state.", "A real form can lie above another if it is made at high pressure or temperature. DFT can also misrank two forms, as r²SCAN puts rutile above anatase, and hcp Co above bcc."], "values": {"unscreened_plasma_energy_of_free_electrons_eV": 5.32, "least_unscreened_plasma_energy_over_polarisations_eV": 5.07, "polarisation_of_plasmon_and_onset": "none, as they are those of the mean ε", "lowest_plasmon_eV": 19.5, "interband_onset_eV": null, "reflectance_percent": {"450 nm": 45, "550 nm": 49, "633 nm": 49, "650 nm": 49}, "permittivity_at_633_nm": {"ε1": 6.9, "ε2": 20}, "dip_in_reflectance": {"wavelength_nm": 430, "reflectance_percent": 45}, "interband_ε2": {"0.5 eV": 19, "0.75 eV": 22, "1 eV": 21, "1.25 eV": 21, "1.5 eV": 23, "2 eV": 19, "3 eV": 16, "5 eV": 21}, "colour_CIELAB": {"L*": 75, "a*": -1, "b*": 3, "C*": 4}, "sunlight_absorbed_by_an_opaque_piece_percent": 46, "daylight_through_a_10_nm_film_percent": 23, "width_of_hyperbolic_range_eV": 0.0, "absorption_of_a_small_sphere_in_water_um2_per_um3": {"400 to 700 nm": 11, "700 to 1350 nm": 5.8}, "mean_interband_ε2_from_800_to_2500_nm": 21}, "measured": ["Measured: plasma energy 4.2 eV (Drude fit to optical constants).", "Measured: plasma energy 4.2 eV (optical)."], "structure": {"origin_choice": 2, "cell": {"a": 4.779, "b": 8.24, "c": 8.514}, "sites": [["Ti", "8a", 0.125, 0.125, 0.125], ["Si", "16f", 0.125, 0.4624, 0.125]], "relaxed_in": "r²SCAN", "starting_structure": "a measured one from the Crystallography Open Database"}, "ground_state": {"method": "r²SCAN", "program": "dft", "energy_above_hull_meV_per_atom": 23, "magnetic_order": "none"}, "notes_on_the_results": {"notes": ["The free electrons' plasma energy is 5.32 eV (5.5 along a, 5.4 along b and 5.1 along c). The mean ε₁ first rises through zero at 1.11 eV, but with an ε₂ of 22 that is too damped to count as a plasmon. The lowest zero that is sharp, or has little loss, is the plasmon at 19.50 eV.", "Up to 8 eV, the mean ε₂ of the transitions between bands has local peaks of 23 at 1.4 eV and 21 at 5.1 eV. It is already over 1 at 0.3 eV, the lowest energy that is looked at, so no onset is given. A clear window, in which it stays under 1 just above the plasmon, is looked for only where the plasmon lies under 5 eV.", "The absorption of a small sphere of it in water has no strong, clear peak between 0.5 and 5 eV, but rises to 24 μm² per μm³ by 5 eV. The sphere's plasmon needs ε₁ near −3.5 and a small ε₂.", "From 4.19 eV to 5.23 eV, ε₁ is negative for one polarisation and positive for another, and that is the widest of several such stretches. But to count as hyperbolic it has to be larger in size than ε₂ in both, and no such range is 0.05 eV wide. Within that stretch it comes nearest at 5.09 eV, where ε is 0.19 + 21i along a, 2.3 + 22i along b and −2.2 + 21i along c.", "The remaining notes are on the crystal's structure and ground state.", "The crystal lies 23 meV per atom above another structure of this formula, one from the Materials Project in space group Cmcm."]}, "run_times": {"this_property": ["r²SCAN single point with independent-particle optics (6 atoms, 9×9×9 k-mesh, 37 empty bands): 3.7 min on 4 vCPUs (AMD EPYC)."]}}